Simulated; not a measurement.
{"step": "Hf(NH3)I3* → Hf(NH3)I2* + I*", "face": "HfN(100)", "about": "Part of a network of reactions for the thermal atomic layer deposition of HfN on itself. The slab was cut from the crystal at rev-vdW-DF2's lattice (a = 4.529 Å), and is 6.9 Å thick, with its lowest 50% of atoms held and Hf and N outermost. In rev-vdW-DF2 it had the lowest surface energy of 6 endings with the film's own formula, of 6 low-index faces that aren't polar, each in its smallest cell. In rev-vdW-DF2's tests of this slab with Cl, CO and an adatom, a finer k-mesh than the energies' moved an energy of adsorption by up to 0.02 eV (1.1%), a wider cell (where the site was the same) by 0.01 eV (0.6%), and more held layers by 0.07 eV (3.0%), where the percentages are of those energies' mean size. Its low work function can bring the program's warning of density in the vacuum, but 7.5 Å more vacuum moved the energies of NH₃, NH₂ and Br by at most 0.001 eV (0.1% of their binding). Vibrations are taken on a rigid slab, so by the reduced mass the stretch of a bond to one of its N, other than H's, can be a quarter or more too low.", "method": "Plane-wave PAW DFT in our DFT code. rev-vdW-DF2 made the structures and vibrations, from starts that learned potentials proposed, and r²SCAN+rVV10, optB88-vdW and RPBE are single points on those structures. optB88-vdW is close kin to rev-vdW-DF2, so their agreement shows little, and RPBE has no dispersion, so it binds large fragments too weakly. A star marks what is adsorbed. Each fragment is alone in its cell on a clean face, where a film that grows is crowded and rough. Energies are electronic, with no zero-point energy unless they say so. The slab is Hf40N40, with its lowest 40 atoms held, in a cell of 1.03 nm² by 25 Å, with a dipole correction. Its k-mesh is 2×2 shifted for structures and 3×3 for energies, which are extrapolated from a Gaussian smearing of 0.2 eV. Each energy had a search for lower electronic states. rev-vdW-DF2's also tested for a magnet, and the other methods have spin only where it found one. Wavenumbers are with the slab held still, so by the reduced mass the stretch of a bond to one of its atoms is too low, by up to about half where that atom is much the lighter. Reactants and products are each at their lowest found, and apart, from runs that aren't among those timed here. Atoms count as bonded within 1.22 times the sum of their covalent radii plus 0.1 Å, and hollows of different stacking aren't told apart.", "search": "The learned potential PET-MAD began 18 scans and 40 guesses with the bonds half made, and refined the lowest, which it also tried at 24 other places. Another learned potential climbed from 32 copies of the lowest tops. DFT tried 4 of the lowest paths, and a lower one may exist. Moves between sites and conformers are taken to be faster than the step. One calculator jumped between all these structures, which is the likely cause of any warning on its trajectory's energy.", "known_errors": ["Against 15 barriers of small molecules on Ru, Rh, Ir and NiAl, derived from measurements (three are those of functionals that match molecular beams, one of them RPBE), the mean absolute error was 0.41 eV (46% of the mean size) in rev-vdW-DF2, 0.50 (55%) in r²SCAN+rVV10, 0.35 (39%) in optB88-vdW and 0.16 (18%) in RPBE. On average rev-vdW-DF2 put the 7 from the gas 0.56 eV (77%) too low, the 5 splittings on the surface 0.29 eV (31%) too low and the 3 recombinations 0.28 eV (22%) too high. In rev-vdW-DF2, 29 differences between them of over 0.2 eV (0.87 on average) were 58% off, and 86% had the right sign. So rev-vdW-DF2 missed our pass mark (0.2 eV and 25%, with differences under 50% off and 85% right in sign). RPBE met it. Trends between faces are barely tested. No measured case had a halogen, a precursor or a large ligand, or was on Mo or a silicide.", "In all 26 whole reactions that were checked against tabulated enthalpies (of metal halides, carbonyls and RuO₄), all four methods put the way from the gaseous precursor to the film too far uphill, by a mean 1.6 to 1.9 eV a molecule (47% to 57% of the mean size). Their spread doesn't show this error, and how it's shared among the steps is unknown.", "A random 162 steps were searched again on PET-MAD alone, about three times as hard and from another seed. In rev-vdW-DF2 its top was over 0.1 eV lower (about 14% of a typical barrier) in 24, and that much higher in 11. Only 10 of the lower ones were converged saddles that lead to the products, and those were at most 0.5 eV lower.", "As a test of the program alone, VASP made r²SCAN+rVV10 single points on the same structures for 1099 steps of smaller fragments without spin. Its barriers differed from our DFT code's by a mean 0.004 eV (0.6% of their mean size), and by at most 0.03."], "outcome": "The top is a saddle that was converged on DFT's forces, with a negative curvature along its mode. DFT relaxations from its two sides gave the structures before and after it. Those could stop at 0.05 eV/Å, so either may be a shelf and no true minimum.", "top_above_the_reactants_eV": {"rev-vdW-DF2": 0.21, "r²SCAN+rVV10": 0.19, "optB88-vdW": 0.17, "RPBE": 0.18, "range": "0.04 eV, 21% of their mean size (0.04 eV without RPBE)"}, "reaction_energy_eV": {"rev-vdW-DF2": 0.1, "r²SCAN+rVV10": -0.01, "optB88-vdW": 0.05, "RPBE": -0.19, "range": "0.29 eV, of values near zero (0.11 eV without RPBE)", "signs": "differ, but only by RPBE's"}, "rates": {"about": "By transition-state theory, at kT/h over the highest in free energy of the top and the two sides, with no tunnelling, diffusion or count of equivalent paths. Where two fragments meet, a constant is per site, and is to be multiplied by both coverages. The adsorbate's atoms vibrate harmonically on a rigid slab, with imaginary modes and those under 50 cm⁻¹ raised to that, which understates the entropy of what is loosely bound.", "°C": [200, 300, 400], "forward": {"rev-vdW-DF2_zero_point_change_to_the_top_eV": -0.01, "rev-vdW-DF2_prefactor_over_the_top_at_300_°C_per_s": "2.6e+12", "log10_rate_constant_per_s": {"rev-vdW-DF2": [10.2, 10.6, 10.9], "r²SCAN+rVV10": [10.4, 10.8, 11.0], "optB88-vdW": [10.6, 10.9, 11.2], "RPBE": [10.6, 10.9, 11.1], "range": [0.4, 0.3, 0.3], "range_without_RPBE": [0.4, 0.3, 0.3]}}, "backward": {"rev-vdW-DF2_zero_point_change_to_the_top_eV": 0.0, "rev-vdW-DF2_prefactor_over_the_top_at_300_°C_per_s": "1.3e+12", "log10_rate_constant_per_s": {"rev-vdW-DF2": [10.9, 11.1, 11.3], "r²SCAN+rVV10": [10.0, 10.4, 10.6], "optB88-vdW": [10.8, 11.1, 11.2], "RPBE": [8.2, 8.9, 9.4], "range": [2.7, 2.2, 1.9], "range_without_RPBE": [0.9, 0.7, 0.7]}}}, "in_rev-vdW-DF2": {"apart": {"Hf(NH3)I3*": "Hf to 4 Hf and 1 N; I to 1 Hf (×3)", "Hf(NH3)I2*": "Hf to 4 Hf and 1 N; I to 1 Hf (×2)", "I*": "I to 1 Hf"}, "along_the_path": {"before": {"eV_against_the_top_on_the_structures_mesh": -0.21, "parting_Hf1–I3_Å": 2.99, "bonded": "Hf to 4 Hf and 1 N; I to 1 Hf (×3)"}, "top": {"eV_against_the_top_on_the_structures_mesh": 0.0, "parting_Hf1–I3_Å": 3.75, "bonded": "Hf to 4 Hf and 1 N; I to 1 Hf (×2); I to 2 Hf"}, "after": {"eV_against_the_top_on_the_structures_mesh": -0.16, "parting_Hf1–I3_Å": 4.97, "bonded": "Hf to 4 Hf and 1 N; I to 1 Hf (×3)"}}, "at_the_top": {"bonds_to_the_slab_Å": {"Hf1–N(s)": [2.15], "Hf1–Hf(s)": [3.02, 3.16, 3.21, 3.32], "I2–Hf(s)": [2.98], "I3–Hf(s)": [3.05, 3.31], "I4–Hf(s)": [2.99]}, "own_bonds_Å": {"Hf1–I2": 2.89, "Hf1–I4": 2.89, "Hf1–N5": 2.38, "N5–H6": 1.02, "N5–H7": 1.03, "N5–H8": 1.02}, "bader_charge_e": -0.69, "bader_charges_e": {"Hf1": 1.21, "I2": -0.62, "I3": -0.67, "I4": -0.63, "N5": -1.1, "H6": 0.38, "H7": 0.36, "H8": 0.38}, "work_function_eV": {"clean": 2.87, "with_it": 3.08}, "d_band_centre_of_the_bonded_atoms_when_clean_eV": 1.44, "largest_move_of_a_slab_atom_Å": 0.17, "wavenumbers_cm-1": "23i 31 34 44 52 57 84 88 90 97 109 116 146 148 180 307 525 563 1181 1577 1584 3300 3408 3439", "structure_Å": "Hf1 0.00 0.00 2.16; I2 -2.49 1.28 2.89; I3 0.92 3.59 2.74; I4 2.64 -0.89 2.93; N5 -0.49 -1.17 4.18; H6 0.01 -2.07 4.17; H7 -0.24 -0.69 5.05; H8 -1.49 -1.38 4.22; Hf(s) -1.94 1.19 -0.04; Hf(s) 1.15 2.25 0.01; Hf(s) 2.18 -0.85 -0.03; Hf(s) -0.90 -1.92 0.02; N(s) 0.13 0.17 0.02; Hf(s) 0.15 5.19 -0.05"}}, "run_times": ["a search for a fragment's poses with the learned potential PET-MAD (88 atoms): 692 s on 16 vCPUs (AMD EPYC).", "a search for a step's saddles with the learned potential PET-MAD (88 atoms): 407 s on 16 vCPUs (Intel Xeon).", "rev-vdW-DF2 search for a saddle and its ends in our DFT code, with the learned potential PET-MAD choosing the steps, 2 runs (88 atoms): 1,194 to 1,230 s each on 16 vCPUs (AMD EPYC, Intel Xeon).", "rev-vdW-DF2 relaxation of a slab in our DFT code (80 atoms): 41 s on 16 vCPUs (AMD EPYC).", "rev-vdW-DF2 single point on a slab in our DFT code, with a search for lower electronic states, 3 runs (80 to 88 atoms): 50 to 1,748 s each on 16 vCPUs (AMD EPYC, Intel Xeon).", "r²SCAN+rVV10 single point on a slab in our DFT code, with a search for lower electronic states, 2 runs (80 to 88 atoms): 185 to 311 s each on 16 vCPUs (AMD EPYC).", "optB88-vdW single point on a slab in our DFT code, with a search for lower electronic states, 2 runs (80 to 88 atoms): 68 to 134 s each on 16 vCPUs (AMD EPYC).", "RPBE single point on a slab in our DFT code, with a search for lower electronic states, 2 runs (80 to 88 atoms): 60 to 165 s each on 16 vCPUs (AMD EPYC, Intel Xeon).", "searches for saddles and their ends with a learned potential, and not DFT (88 atoms): 21 s on one shared H100.", "rev-vdW-DF2 force constants of an adsorbate by finite differences in our DFT code, 2 runs (88 atoms): 482 to 861 s each on 16 vCPUs (AMD EPYC, Intel Xeon)."]}